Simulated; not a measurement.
{"formula": "RbCeSnSe3", "space_group": "P2_1/m", "property": "refractive index and optical absorption", "method": {"name": "r²SCAN+rVV10 by independent particles, moved to HSE06's gap, without excitons, local fields, phonons or spin–orbit coupling", "program": "dft", "known_error": "We have no test on magnets, and in our tests on 54 other crystals with direct gaps over 1.2 eV, it missed the refractive index measured below the gap by 3% on average."}, "notes": ["Spin–orbit coupling, which is left out, splits a partly filled f shell, and may change the gap and this spectrum markedly.", "The onsets share the error of HSE06's gap. We have no test on such magnets, and in our tests on 44 magnetic insulators of 3d metals HSE06 missed the measured gap by 0.7 eV on average.", "The remaining notes are on the crystal's structure and ground state.", "r²SCAN leaves the 4f electron of trivalent Ce at the Fermi level, which can make an insulator a metal. A partly filled 4f shell has several states in r²SCAN, and a calculation can end in one that is up to 0.1 eV per atom above the lowest.", "Beside the open 4f shell of trivalent Ce, Eu or Yb, the gap in r²SCAN+rVV10 usually opens at the 4f levels, and was 4 to 8 times too narrow in our tests on five oxides.", "r²SCAN+rVV10 can choose the wrong magnetic order, or give one to a crystal that really has none."], "caution": "Some of these results are doubtful; see the notes after them.", "structure": {"cell": {"a": 8.817, "b": 4.269, "c": 11.447, "beta": 106.5}, "sites": [["Rb", "2e", 0.2346, 0.25, 0.2716], ["Ce", "2e", 0.6471, 0.25, 0.153], ["Sn", "2e", 0.1387, 0.25, 0.5597], ["Se", "2e", 0.1014, 0.25, 0.7804], ["Se", "2e", 0.5936, 0.25, 0.8884], ["Se", "2e", 0.6539, 0.25, 0.4181]], "relaxed_in": "r²SCAN+rVV10", "starting_structure": "a calculated one from the Alexandria database"}, "values": {"refractive_index_at_long_wavelengths": 2.42, "electronic_permittivity": 5.86, "refractive_index_at_589_nm": 2.63, "refractive_index_at_589_nm_by_polarisation": {"at 12° from c": 2.35, "at 29° from a": 2.65, "along b": 2.86}, "birefringence_at_long_wavelengths": 0.373, "birefringence_at_589_nm": 0.512, "abbe_number": null, "onset_of_direct_absorption_at_1_per_μm_eV": 1.71, "onset_above_band_gap_eV": 0.16, "onset_of_direct_absorption_at_10_per_μm_eV": 3.0, "direct_absorption_at_589_nm_per_μm": 0.83, "efficiency_of_an_ideal_solar_cell_0.5_μm_thick_by_direct_absorption_percent": 20.8}, "ground_state": {"method": "r²SCAN+rVV10", "program": "dft", "energy_above_hull_meV_per_atom": 44, "magnetic_order": "ferromagnetic", "kind_of_order_is_decided_in_this_method": false}, "notes_on_the_results": {"notes": ["Every transition is moved up by 1.02 eV, which makes the least direct gap 1.55 eV, as in HSE06. That is also its band gap.", "The transition across r²SCAN+rVV10's least direct gap, at Γ, is weak: its Kane energy 2|p|²/m is 0.03 eV, as a mean over polarisations. That is summed over the 2 transitions within about 0.03 eV of the lowest. The first transition at that point whose mean Kane energy is 1 eV or more lies 0.77 eV higher.", "Some polarisation reaches 1 per μm at 1.57 eV, but from 2.13 to 2.29 eV none does, and only at 3.13 eV do they all. The first polarisation lies at 50° from c and the last at 12° from c, 62° apart. In between, the strongest absorption falls back to 0.72 per μm, at 2.25 eV.", "Up to 9 eV, the mean ε₂, smoothed by 0.1 eV, has peaks of 5.1 at 3.3 eV, 8.5 at 4.8 eV and 6.4 at 7.4 eV.", "Light of 589 nm lies above the direct gap, so the index there is the real part of a complex one, which we haven't tested and which can change fast with the wavelength. The mean index rises by 0.2413 from 656 to 486 nm, for an Abbe number of 6.8, which doesn't count, since the crystal absorbs at or near those wavelengths.", "Sunlight (AM1.5G) offers 27.4 mA/cm² above the band gap of 1.55 eV, of which a film 500 nm thick on a mirror, with no reflection at its front, absorbs 18.3. With only the radiative loss of a perfect absorber with that gap, a film's efficiency would be 20.8%. That is as uncertain as the absorption near the edge.", "The shift exceeds the gap that it corrects, so the strength of the absorption near the edge is uncertain. Where that absorption is strong, the index is uncertain too, even at long wavelengths. In a magnet one shift for all transitions is crude, and those within an ion's own shell, which colour many such crystals, are missing. r²SCAN+rVV10 misplaces the f levels of Ce, so the transitions from or to them are unreliable.", "A weaker band lies below the main absorption, and the onset at 1 per μm may be either's.", "The remaining notes are on the crystal's structure and ground state.", "The magnetic order is undecided, since the lowest states are too close to rank with confidence."]}, "run_times": {"this_property": ["HSE06 single point with band energies (12 atoms, 18 k-points, bands at 7 k-points, spin-polarised): 9.6 min on 16 vCPUs (Intel Xeon).", "r²SCAN+rVV10 single point with independent-particle optics, 2 runs (12 atoms, 108 k-points, spin-polarised): 2.9 min (1 k-point for the optics, 45 empty bands) and 26 min (95 empty bands, k·p interpolation between the k-points) on 16 vCPUs (Intel Xeon).", "Together these used 10 vCPU-hours."]}}